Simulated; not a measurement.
{"formula": "C8H23Cl2N3V", "space_group": "Cc", "property": "magnetic ground state among collinear orders", "method": {"name": "r²SCAN+rVV10", "program": "dft", "known_error": "On insulators without a U in our tests, it told rightly whether a magnet has a net moment or is an antiferromagnet in 124 of 135, missed measured ordered moments by 0.4 μB on average, and gave an order to 9 of 22 that really have none. Its competing phases and elements may have used any of our builds. Put on one zero, their energies agreed within 0.13 meV per atom in nine of ten, but about one magnetic run in fifty ended in another state."}, "notes": ["The moments are spins alone, and a site's is that within a sphere whose radius is about 0.4 of its atom's shortest bond.", "A label such as N2 counts that element's sites, in the structure's order.", "Without a U, the gap in r²SCAN+rVV10 of a compound with moments on an open d shell can be several times too narrow."], "caution": "Some of these results are doubtful; see the notes after them.", "structure": {"cell": {"a": 16.489, "b": 9.146, "c": 11.818, "beta": 127.44}, "sites": [["N", "4a", 0, 0.0994, 0], ["N", "4a", 0.1127, 0.1493, 0.489], ["N", "4a", 0.2415, 0.0653, 0.9745], ["H", "4a", -0.004, 0.4639, 0.4601], ["H", "4a", 0.0128, 0.3043, 0.5582], ["H", "4a", 0.0272, 0.0699, 0.1008], ["H", "4a", 0.0196, 0.2995, 0.2488], ["H", "4a", 0.0649, 0.3087, 0.0701], ["H", "4a", 0.075, 0.472, 0.327], ["H", "4a", 0.1528, 0.3238, 0.3471], ["H", "4a", 0.1865, 0.4966, 0.6006], ["H", "4a", 0.2065, 0.341, 0.7044], ["H", "4a", 0.1928, 0.2798, 0.8973], ["H", "4a", 0.2131, 0.026, 0.8758], ["H", "4a", 0.2631, 0.3501, 0.6165], ["H", "4a", 0.2971, 0.2662, 0.0824], ["H", "4a", 0.3179, 0.2373, 0.9537], ["H", "4a", 0.3202, 0.132, 0.5646], ["H", "4a", 0.3657, 0.0166, 0.1854], ["H", "4a", 0.3452, 0.4255, 0.4185], ["H", "4a", 0.37, 0.4438, 0.2923], ["H", "4a", 0.3938, 0.0092, 0.0619], ["H", "4a", 0.4062, 0.4142, 0.9173], ["H", "4a", 0.4342, 0.2012, 0.5006], ["H", "4a", 0.4369, 0.2012, 0.8691], ["H", "4a", 0.4662, 0.2084, 0.3827], ["V", "4a", 0.1188, 0.0288, 0.9877], ["C", "4a", 0.0055, 0.3455, 0.4656], ["C", "4a", 0.0863, 0.3536, 0.3414], ["C", "4a", 0.1002, 0.3053, 0.4764], ["C", "4a", 0.1951, 0.3777, 0.6079], ["C", "4a", 0.2635, 0.2221, 0.9768], ["C", "4a", 0.3365, 0.0151, 0.578], ["C", "4a", 0.3989, 0.4683, 0.401], ["C", "4a", 0.491, 0.2402, 0.4883], ["Cl", "4a", 0.0146, 0.1041, 0.7487], ["Cl", "4a", 0.2288, 0.1188, 0.2227]], "relaxed_in": "r²SCAN+rVV10", "starting_structure": "a measured one from the Crystallography Open Database"}, "values": {"magnetic_order": "ferromagnetic", "kind_of_order_is_decided_in_this_method": false, "net_moment_μB_per_formula_unit": 1.0, "magnetisation_T": 0.033, "site_moments_μB": {"N2": -0.12, "V": 0.76}, "list_of_orders": [{"order": "spins opposed in none of the V–V pairs at 5.93 Å and half at 7.75 Å", "energy_meV_per_magnetic_atom": 0.0}, {"order": "spins opposed in none of the V–V pairs at 5.93 Å and all at 7.75 Å", "energy_meV_per_magnetic_atom": 0.0}, {"order": "parallel spins", "energy_meV_per_magnetic_atom": 0}, {"order": "spins opposed in half of the V–V pairs at 5.93 Å and all at 7.75 Å", "energy_meV_per_magnetic_atom": 0.1}, {"order": "spins opposed in all of the V–V pairs at 5.93 Å and none at 7.75 Å", "energy_meV_per_magnetic_atom": 0.2}]}, "ground_state": {"method": "r²SCAN+rVV10", "program": "dft", "energy_above_hull_meV_per_atom": 114}, "notes_on_the_results": {"notes": ["By their coarse meshes of k-points, the list's energies can be several meV off.", "The lowest orders that were compared lie within 1 meV per magnetic atom of each other, so in this method the crystal would order only below about 10 K, if at all, unless other pairs of spins couple more strongly.", "Its volume ends 7% smaller than in the measured structure from which it began. The calculation leaves out thermal and zero-point expansion.", "The magnetic order is undecided, since the lowest states are too close to rank with confidence. One of them has opposed spins and no net moment, and the values are for another.", "This is the lowest state found from ten collinear starts. The list's distances and energies, per V, are from rougher runs with fewer k-points, on the structure relaxed from parallel spins. With the full k-points, and relaxed only where that promised a gain, the best other state lies within 0.1 meV per V of it. In the rougher runs, an opposed order at +0.2 meV per V has a gap in r²SCAN+rVV10 that is 0.07 eV wider than parallel spins'. The list leaves out further states, from +0.1 up."]}}